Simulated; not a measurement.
{"formula": "Ca2C2H", "space_group": "C2/c", "property": "electric field gradients and quadrupole couplings", "method": {"name": "r²SCAN", "program": "dft", "known_error": "In our tests on 74 crystals, 83 quadrupole couplings of various elements lay typically 10% from the measured ones, and within 25% four times in five, though small ones can be far off."}, "notes": ["The gradients are for atoms at rest. Vzz is the tensor's principal value of largest size. A coupling is the size of eQVzz/h, for the isotope's tabulated quadrupole moment Q (Stone, IAEA, INDC(NDS)-0833, 2021).", "Our tests had no ²H. Where water or a CH₃, NH₃ or NH₄ group turns, a measured coupling is an average, and can be far smaller."], "caution": "Some of these results are doubtful; see the notes after them.", "values": {"sites": {"Ca": {"Vzz_1e21_V_per_m2": -2.39, "asymmetry": 0.72, "Vzz_axis": "towards a neighbouring C", "isotope": "43Ca", "quadrupole_coupling_size_MHz": 2.36, "highest_NQR_line_MHz": 0.478}, "C": {"Vzz_1e21_V_per_m2": -6.06, "asymmetry": 0.12}, "H": {"Vzz_1e21_V_per_m2": -0.27, "asymmetry": 0.13, "isotope": "2H", "quadrupole_coupling_size_MHz": 0.019, "highest_NQR_line_MHz": 0.015}}}, "structure": {"cell": {"a": 12.66, "b": 4.404, "c": 6.501, "beta": 108.54}, "sites": [["Ca", "8f", 0.1318, 0.1776, 0.0976], ["C", "8f", 0.2219, 0.3586, 0.5223], ["H", "4e", 0, 0.9591, 0.25]], "relaxed_in": "r²SCAN", "starting_structure": "a calculated one, made by putting other elements into a structure from the Materials Project or the Crystallography Open Database and relaxing it with the learned potential PET-OMat"}, "ground_state": {"method": "r²SCAN", "program": "dft", "energy_above_hull_meV_per_atom": 121, "magnetic_order": "none"}, "notes_on_the_results": {"notes": ["At C and H, a coarser mesh of k-points may change the gradient by up to a quarter, or by 0.04 × 10²¹ V/m² where it is small.", "The remaining notes are on the crystal's structure and ground state.", "Another structure of this formula, one from Alexandria in space group Imma, lies 15 meV per atom below the crystal."]}, "run_times": {"this_property": ["r²SCAN single point with electric field gradients, 2 runs (10 atoms): 7 s (1,250 k-points) and 26 s (2,520 k-points) on 16 vCPUs."]}}